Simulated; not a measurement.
{"step": "Sc(N(CH3)2)3* → Sc(CH3NCH2)(N(CH3)2)2* + H*", "covered_by": "Al*, 31 in the cell, or 15.3 a nm²", "face": "Al₃Sc(111)", "about": "Part of a network of reactions for the thermal atomic layer deposition of Al3Sc on itself. The slab was cut from the crystal at rev-vdW-DF2's lattice (a = 4.094 Å), and is 7.3 Å thick, with its lowest 50% of atoms held and Al and Sc outermost. In rev-vdW-DF2 it had the lowest surface energy of 9 endings of 5 low-index faces that aren't polar, each in its smallest cell, at chemical potentials midway between those of the film's equilibria with its two neighbouring solids. In rev-vdW-DF2's tests of this slab with Cl, CO and an adatom, a finer k-mesh than the energies' moved an energy of adsorption by up to 0.03 eV (2.3%), a wider cell (where the site was the same) by 0.04 eV (2.8%), and more held layers by 0.11 eV (7.6%), where the percentages are of those energies' mean size.", "method": "Plane-wave PAW DFT in our DFT code. rev-vdW-DF2 made the structures and vibrations, from starts that learned potentials proposed, and r²SCAN+rVV10, optB88-vdW and RPBE are single points on those structures. optB88-vdW is close kin to rev-vdW-DF2, so their agreement shows little. RPBE has no dispersion, so it binds large fragments too weakly, to the slab and to each other. A star marks what is adsorbed. Energies are electronic, with no zero-point energy unless they say so. PET-MAD ran with D3 dispersion. The slab is Al84Sc28, with its lowest 56 atoms held, in a cell of 2.03 nm² by 30 Å, with a dipole correction. Its k-mesh is 2×2 shifted for structures and 2×2 shifted for energies, which are extrapolated from a Gaussian smearing of 0.2 eV. Each energy had a search for lower electronic states. rev-vdW-DF2's also tested for a magnet, and the other methods have spin only where it found one. In a bond or a structure the slab's atoms are marked (s) and the layer's (l), and z is from the slab's highest atom under the layer alone. Atoms count as bonded within 1.22 times the sum of their covalent radii plus 0.1 Å, and hollows of different stacking aren't told apart. Wavenumbers are with the slab held still, so by the reduced mass the stretch of a bond to one of its atoms is too low, by up to about half where that atom is much the lighter. The layer is held still too, so the stretch of a heavy atom's bond to one of its light atoms can be several times too low. The layer serves as the surface. Its atoms stay near their places in the lowest arrangement found in which all touch the slab, and none of the slab's moves by over about 1.8 Å. Each energy is taken against that layer alone. Whatever the equation names is added to the whole layer. Whether such a layer would form, or last at a process's temperature, isn't tested here. Each reactant and product is at its lowest found, in a cell of its own with the whole layer.", "the_layer_alone_in_rev-vdW-DF2": {"copies_by_their_bonds": {"Al to 2 Al and 1 Sc": 12, "Al to 2 Al": 6, "Al to 1 Al": 6, "Al to 1 Al and 1 Sc": 6, "Al to 1 Sc": 1}, "contacts_of_bonding_length_between_copies": {"Al–Al": 93}}, "search": "The learned potential PET-MAD began 18 scans and 40 guesses with the bonds half made, and refined the lowest. Another search began from a low pose of Sc(N(CH3)2)3* that DFT had relaxed, and DFT also tried pulling that apart. DFT tried only the lowest few paths, and a lower one may exist. Moves between sites are taken to be faster than the step.", "known_errors": ["Against 15 barriers of small molecules on Ru, Rh, Ir and NiAl, derived from measurements (three are those of functionals that match molecular beams, one of them RPBE), the mean absolute error was 0.41 eV (46% of the mean size) in rev-vdW-DF2, 0.50 (55%) in r²SCAN+rVV10, 0.35 (39%) in optB88-vdW and 0.16 (18%) in RPBE. On average rev-vdW-DF2 put the 7 from the gas 0.56 eV (77%) too low, the 5 splittings on the surface 0.29 eV (31%) too low and the 3 recombinations 0.28 eV (22%) too high. In rev-vdW-DF2, 29 differences between them of over 0.2 eV (0.87 on average) were 58% off, and 86% had the right sign. So rev-vdW-DF2 missed our pass mark (0.2 eV and 25%, with differences under 50% off and 85% right in sign). RPBE met it. Trends between faces are barely tested. No measured case had a halogen, a precursor or a large ligand, or was on Mo or a silicide.", "In all 26 whole reactions that were checked against tabulated enthalpies (of metal halides, carbonyls and RuO₄), all four methods put the way from the gaseous precursor to the film too far uphill, by a mean 1.6 to 1.9 eV a molecule (47% to 57% of the mean size). Their spread doesn't show this error, and how it's shared among the steps is unknown.", "That check is of clean faces. Among spectators only two values were checked, water's binding among O on Ru and CO's barrier to burning among O on Rh (with 0.44 of a layer, against the measured 0.5), and the mean absolute error was 0.18 eV (20% of the mean size) in rev-vdW-DF2, 0.33 (37%) in r²SCAN+rVV10, 0.18 (21%) in optB88-vdW and 0.27 (30%) in RPBE. These are too few for a pass.", "A lower arrangement may exist. A fragment that is no step's reactant has seldom had such a start.", "Of 161 random states and tops on covered faces, a search twice as long from another seed found one lower by over 0.1 eV for 29 (18%), by 1.12 eV at most, and only a higher one for 25. It found one for 1 of the 2 that had none.", "In 14 random cases with no spin in the narrower cells, VASP's r²SCAN+rVV10 gave the saddles' heights over their two ends within 0.008 eV of this program's on average (1.0% of their mean size), and 0.04 eV at worst."], "outcome": "On the lowest proposed path DFT couldn't converge this step's saddle, so the barrier is only an estimate, which may be too high or too low. The top is no stationary point: DFT relaxed it with its reacting coordinates held where PET-MAD's path was highest, and with springs on any other bond within the adsorbate that was about to part. ", "top_above_the_reactants_eV": {"clean": {"rev-vdW-DF2": 0.75, "r²SCAN+rVV10": 0.79, "optB88-vdW": 0.81, "RPBE": 0.91}}, "top_above_the_free_molecule_eV": {"clean": {"rev-vdW-DF2": -2.01, "r²SCAN+rVV10": -2.15, "optB88-vdW": -2.12, "RPBE": 0.16}}, "in_rev-vdW-DF2": {"apart": {"Sc(N(CH3)2)3*": "Sc to 6 Al; N to 1 Al (×3)"}, "at_the_top": {"bonds_to_the_slab_Å": {"Sc1–Al(l)": [2.91, 3.01, 3.02, 3.02, 3.12, 3.33], "N6–Al(l)": [1.94], "N15–Al(l)": [1.93], "N24–Al(l)": [1.93], "H26–Al(l)": [1.88]}, "own_bonds_Å": {"Sc1–N6": 2.34, "C2–N6": 1.48, "N6–C7": 1.48, "Sc1–N15": 2.36, "C11–N15": 1.48, "N15–C16": 1.48, "Sc1–N24": 2.33, "C20–N24": 1.47, "Sc1–C25": 2.27, "N24–C25": 1.44, "Sc1–H26": 1.95}, "bader_charge_e": -1.49, "bader_charges_e": {"Sc1": 1.61, "C2": 0.3, "N6": -1.39, "C7": 0.3, "C11": 0.3, "N15": -1.38, "C16": 0.31, "C20": 0.32, "N24": -1.39, "C25": 0.07}, "work_function_eV": {"the_layer_alone": 4.22, "with_it": 3.52}}}, "doubts": ["Some of these results are doubtful; see the notes after them."], "notes_on_the_results": {"doubts": ["Sc(N(CH3)2)3* moves distant atoms of the slab or the layer by up to 0.94 Å, so its energy may include a change of the face itself.", "In rev-vdW-DF2 1 of 4 starts of Sc(N(CH3)2)3* didn't stay as they were. The lowest of those moved an atom of the surface by 1.7 Å, 0.74 eV above the given state.", "The top moves distant atoms of the slab or the layer by up to 0.98 Å, so its energy may include a change of the face itself."]}, "run_times": ["a search for a fragment's layers with the learned potential PET-MAD (147 atoms): 6,110 s on 16 vCPUs (AMD EPYC).", "anneals by molecular dynamics, and relaxations with a learned potential, and not DFT, 2 runs (143 to 144 atoms): 109 to 143 s each on one shared H100.", "relaxations with a learned potential, and not DFT, 2 runs (143 to 144 atoms): 2 s each on one shared H100.", "rev-vdW-DF2 relaxation of a slab in our DFT code, 8 runs (143 to 144 atoms): 79 to 552 s each on 16 vCPUs (AMD EPYC, Intel Xeon).", "rev-vdW-DF2 single point on a slab in our DFT code, with a search for lower electronic states, 4 runs (143 to 171 atoms): 38 to 552 s each on 16 vCPUs (AMD EPYC, Intel Xeon).", "a search for a fragment's poses with the learned potential PET-MAD (171 atoms): 2,683 s on 16 vCPUs (AMD EPYC).", "a search for a step's saddles with the learned potential PET-MAD, 2 runs (171 atoms): 2,898 to 3,504 s each on 16 vCPUs (AMD EPYC, Intel Xeon).", "rev-vdW-DF2 search for a saddle and its ends in our DFT code, with the learned potential PET-MAD choosing the steps, 3 runs (171 atoms): 1,554 to 2,876 s each on 16 vCPUs (AMD EPYC, Intel Xeon).", "r²SCAN+rVV10 single point on a slab in our DFT code, with a search for lower electronic states, 2 runs (143 to 171 atoms): 131 to 230 s each on 16 vCPUs (AMD EPYC).", "optB88-vdW single point on a slab in our DFT code, with a search for lower electronic states, 2 runs (143 to 171 atoms): 89 to 146 s each on 16 vCPUs (AMD EPYC, Intel Xeon).", "RPBE single point on a slab in our DFT code, with a search for lower electronic states, 2 runs (143 to 171 atoms): 50 to 101 s each on 16 vCPUs (Intel Xeon).", "rev-vdW-DF2 force constants of an adsorbate by finite differences in our DFT code, 5 runs (171 atoms): 1,065 to 4,082 s each on 16 vCPUs (AMD EPYC, Intel Xeon)."]}